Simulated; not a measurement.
{"formula": "Ti2AuB2", "space_group": "Cmmm", "property": "plasma frequency and Fermi velocity", "method": {"name": "r²SCAN", "program": "The DFT code and BoltzTraP2 26.3.1", "known_error": "In our tests on 28 metals, its plasma frequencies missed the measured ones by 13% in the median and were mostly too high, most of all in the magnets Fe and FeSn, at 1.7 and 2.6 times the measured."}, "notes": ["BoltzTraP2 interpolated the bands from 1454 irreducible k-points. The sums over the Fermi surface are at 300 K, without spin–orbit coupling. The plasma frequency is Drude's, unscreened. All electrons are taken to have one mean free path λ, which isn't calculated. Correlations that make electrons heavier are left out."], "structure": {"cell": {"a": 3.049, "b": 11.378, "c": 3.388}, "sites": [["Ti", "4i", 0, 0.1483, 0], ["Au", "2c", 0.5, 0, 0.5], ["B", "4j", 0, 0.2889, 0.5]], "relaxed_in": "r²SCAN", "starting_structure": "a calculated one from the Open Quantum Materials Database"}, "values": {"plasma_frequency_eV": 4.11, "rms_fermi_velocity_1e5_m_per_s": 4.72, "resistivity_times_mean_free_path_1e-16_ohm_m2": 14.5, "lowest_plasma_frequency_eV": 3.69, "highest_plasma_frequency_eV": 4.64, "resistivity_times_mean_free_path_along_best_axis_1e-16_ohm_m2": 11.7, "resistivity_times_mean_free_path_along_worst_axis_1e-16_ohm_m2": 16.7}, "ground_state": {"method": "r²SCAN", "program": "dft", "energy_above_hull_meV_per_atom": 66, "magnetic_order": "none"}, "notes_on_the_results": {"notes": ["The plasma frequency is 4.64 eV along a, 3.95 along c and 3.69 along b, with a root mean square of 4.11. On their own k-mesh, these sums have 0.34 states per eV and atom at the Fermi level.", "The resistivity times λ is 11.7 × 10⁻¹⁶ Ω m² along a, 16.2 along b and 16.7 along c, with a harmonic mean of 14.5."]}, "run_times": {"this_property": ["r²SCAN single point with band energies, 4 runs (5 atoms, 720 k-points): from 12 s (bands at 216 k-points) to 15 s (bands at 320 k-points) on 4 vCPUs (AMD EPYC), summing to 55 s.", "r²SCAN single point with band energies (5 atoms, 720 k-points, bands at 1,454 k-points): 10 s on 16 vCPUs (AMD EPYC).", "BoltzTraP2, band interpolation and Boltzmann transport, 3 runs (5 atoms, 3 bands): from 4 s (216 irreducible k-points) to 11 s (1,454 irreducible k-points) on 4 vCPUs (Intel Xeon), summing to 20 s.", "Together these used 7.7 vCPU-minutes."]}}